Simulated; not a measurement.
{"material": "amorphous Si₁₅Ge₁₂Se₇₃", "family": "selector and phase-change alloys", "design": {"base": "Se", "second": "Ge", "second_percent": 12, "third": "Si", "third_percent": 15, "fourth": null, "fourth_percent": 0}, "nominal_atomic_percent": {"Ge": 12.0, "Se": 73.0, "Si": 15.0}, "method": "One cell of this glass, which learned potentials quenched from the melt and DFT then relaxed. One cell's values scatter about the glass's. The melts were cooled under a load, which was chosen to bring six trial glasses near their measured densities. So fast a quench leaves more disorder than a real glass has, and the composition may really crystallise or unmix. VASP then calculated the cells in r²SCAN+rVV10 at one k-point, without spin. A cell counts as relaxed if no force is over 0.15 eV/Å. A learned potential proposes how the ions follow a strain or a field, and directions in which it slides are pinned. That can leave one cell's modulus a fifth too high. The moduli are Voigt's averages, an upper bound. Neighbours are counted within 0.4 Å of the sum of their covalent radii but not across four-membered rings, and their means are over the atoms. The mean bond length averages each kind of bond's median. The formation energy is from the elements' crystals and molecules, whose runs had their own cutoff and k-meshes, with no correction. The electrons' responses are plain r²SCAN's. The spectrum is of independent electrons on a finer mesh, with the empty bands raised by HSE06's shift. Tauc's line is fitted where α is 100,000 to 400,000 per cm. The index is at 1550 nm, from that spectrum alone. The index leaves out the defects' absorption, below the Tauc gap or under 0.25 eV in r²SCAN. A nearly gapless cell's index can be a fifth from the others'.", "check_against_measurements": {"summary": "Against measurements on chalcogenide films and glasses, this method's mean error, and its root-mean-square error in a change, were: density 3% low and 4% (32 cases, and 1 with no value); Young's modulus 14% low and 20% (32 cases); index 7% high and 11% (18 cases); dielectric constant κ 4% high and 24% (8 cases, and 2 with no value); Tauc gap 22% low and 29% (27 cases). Over amorphous materials of all sorts, they were 1% high and 2% for 50 bond lengths, and 1% high and 13% for 53 coordination numbers. Between like materials the Tauc gap did no better than predicting no change. There were too few cases to judge dielectric constant κ. No formation energy or thermal conductivity was compared.", "properties": {"density": {"bar": "met", "least_change_taken_as_resolved": "10%"}, "Young's modulus": {"bar": "missed, with an error in a change of 20%, against a bar of 13% and 44% for predicting no change", "least_change_taken_as_resolved": "22%"}, "refractive index": {"bar": "missed, with an error in a change of 11%, against a bar of 3.5% and 22% for predicting no change", "least_change_taken_as_resolved": "13%"}, "mean bond length": {"bar": "missed, with an error in a change of 2.7% among films, against a bar of 2% and 22% for predicting no change", "least_change_taken_as_resolved": "4%"}, "mean coordination number": {"bar": "missed, with an error in a change of 13% (15% among films), against a bar of 10% and 69% for predicting no change", "least_change_taken_as_resolved": "17%"}}, "failed": {"Tauc gap, between like materials": "an error in a change of 29%, against a bar of 9% and 24% for predicting no change"}}, "atoms_in_the_cell": {"Ge": 12, "Se": 73, "Si": 15}, "density_g_per_cm3": 3.797, "youngs_modulus_gpa": 12.205, "mean_coordination": 2.54, "mean_bond_length_angstrom": 2.333, "formation_energy_ev_per_atom": -0.259, "static_dielectric_constant": 7.267, "refractive_index": 2.316, "tauc_gap_ev": 1.648, "bulk_modulus_gpa": 10.522, "shear_modulus_gpa": 4.67, "electronic_dielectric_constant": 5.289, "hse06_gap_between_levels_at_gamma_ev": 1.096, "failures": [], "structure_from_the_learned_potential": {"cubic_cell_side_angstrom": 14.548, "positions_angstrom": {"Ge": [[9.786, 8.228, 0.736], [11.982, 2.69, 8.107], [6.029, 3.909, 1.617], [12.529, 14.052, 12.053], [9.739, 5.31, 8.282], [11.593, 13.651, 0.639], [12.503, 13.941, 9.175], [14.458, 8.506, 7.261], [7.336, 10.329, 13.588], [2.142, 5.395, 0.422], [5.861, 1.567, 4.531], [0.016, 7.646, 13.089]], "Se": [[1.279, 7.624, 0.529], [3.012, 1.493, 8.222], [7.258, 3.206, 3.561], [5.988, 12.222, 14.076], [13.42, 9.694, 12.698], [5.698, 10.408, 5.904], [6.428, 8.954, 4.337], [3.492, 1.698, 4.331], [6.356, 1.101, 10.158], [13.086, 9.23, 9.056], [2.85, 13.69, 1.468], [6.631, 8.97, 8.606], [10.668, 0.88, 12.651], [4.318, 2.352, 0.983], [13.453, 6.459, 6.574], [6.679, 1.671, 6.772], [9.342, 11.676, 7.711], [0.788, 5.671, 5.404], [2.844, 12.479, 4.759], [11.615, 12.306, 2.564], [3.551, 13.759, 11.438], [5.069, 1.875, 13.355], [8.415, 6.842, 2.129], [10.33, 4.568, 10.442], [10.62, 3.917, 6.606], [11.112, 10.974, 6.285], [0.645, 9.088, 3.686], [9.363, 7.086, 13.253], [13.911, 4.809, 2.118], [7.386, 5.328, 8.381], [13.624, 12.998, 7.34], [6.86, 6.886, 5.468], [8.524, 10.189, 11.495], [9.045, 10.465, 0.744], [2.218, 8.13, 7.725], [5.167, 6.09, 2.171], [3.018, 5.311, 2.661], [0.426, 10.912, 2.241], [14.346, 14.467, 4.075], [4.672, 10.522, 10.639], [7.252, 13.429, 10.49], [7.393, 3.99, 14.214], [7.602, 8.2, 10.656], [1.398, 7.713, 11.151], [11.051, 0.373, 5.286], [10.766, 4.307, 0.753], [8.683, 11.707, 4.106], [10.671, 0.798, 8.661], [11.718, 1.218, 1.659], [4.108, 4.94, 6.968], [14.025, 0.546, 10.578], [4.104, 10.149, 2.18], [12.024, 7.988, 1.503], [11.68, 12.304, 10.654], [12.563, 4.071, 9.956], [6.098, 14.026, 3.417], [5.688, 8.665, 13.883], [13.996, 2.153, 6.999], [3.806, 5.482, 13.296], [14.286, 10.213, 5.606], [0.562, 3.639, 0.291], [13.01, 5.874, 13.039], [1.069, 11.467, 10.17], [10.063, 7.576, 7.628], [2.4, 10.8, 13.629], [1.319, 4.667, 9.097], [13.569, 13.217, 13.972], [9.755, 9.746, 4.818], [4.724, 13.045, 7.929], [1.551, 2.695, 12.293], [4.846, 3.915, 10.434], [7.603, 12.203, 6.124], [9.7, 13.594, 13.763]], "Si": [[2.063, 5.882, 7.296], [12.166, 14.385, 3.384], [3.808, 14.132, 3.505], [5.157, 0.728, 8.191], [5.119, 12.689, 10.181], [12.444, 5.852, 0.703], [13.218, 0.257, 6.003], [2.526, 11.74, 2.62], [3.615, 3.391, 12.364], [2.872, 11.594, 11.552], [8.912, 5.521, 0.322], [4.505, 10.527, 14.513], [7.792, 7.386, 7.467], [3.335, 3.686, 8.742], [0.064, 9.511, 10.761]]}}, "structure_relaxed_by_dft": {"cubic_cell_side_angstrom": 14.56, "positions_angstrom": {"Ge": [[9.845, 8.277, 0.761], [12.003, 2.639, 8.19], [5.993, 4.003, 1.645], [12.562, 14.041, 12.046], [9.81, 5.312, 8.32], [11.626, 13.631, 0.633], [12.446, 13.89, 9.167], [14.502, 8.543, 7.206], [7.389, 10.386, 13.6], [2.123, 5.437, 0.404], [5.849, 1.623, 4.58], [14.534, 7.651, 13.081]], "Se": [[1.266, 7.678, 0.493], [3.076, 1.495, 8.255], [7.169, 3.337, 3.646], [6.006, 12.266, 14.121], [13.376, 9.685, 12.643], [5.623, 10.405, 6.027], [6.191, 8.924, 4.453], [3.473, 1.666, 4.388], [6.374, 1.119, 10.247], [13.113, 9.319, 8.967], [2.91, 13.695, 1.469], [6.601, 8.916, 8.674], [10.71, 0.889, 12.641], [4.286, 2.445, 1.031], [13.473, 6.488, 6.569], [6.723, 1.72, 6.803], [9.349, 11.499, 7.521], [0.776, 5.647, 5.397], [2.854, 12.455, 4.743], [11.615, 12.337, 2.597], [3.555, 13.777, 11.424], [5.006, 1.92, 13.424], [8.427, 6.951, 2.182], [10.349, 4.55, 10.486], [10.736, 3.935, 6.658], [11.1, 10.903, 6.038], [0.623, 9.063, 3.594], [9.356, 7.111, 13.314], [13.981, 4.818, 2.146], [7.448, 5.265, 8.379], [13.488, 12.916, 7.297], [6.861, 6.88, 5.514], [8.573, 10.201, 11.51], [9.144, 10.537, 0.707], [2.231, 8.118, 7.713], [5.141, 6.202, 2.164], [2.995, 5.436, 2.665], [0.43, 10.927, 2.185], [14.363, 14.479, 4.11], [4.717, 10.539, 10.654], [7.297, 13.465, 10.547], [7.432, 4.009, 14.303], [7.627, 8.204, 10.725], [1.31, 7.668, 11.107], [11.045, 0.415, 5.252], [10.767, 4.361, 0.885], [8.482, 11.458, 3.923], [10.626, 0.772, 8.663], [11.83, 1.216, 1.604], [4.136, 4.956, 6.983], [14.043, 0.48, 10.514], [4.091, 10.112, 2.158], [12.082, 8.03, 1.54], [11.636, 12.283, 10.692], [12.576, 3.953, 10.09], [6.128, 14.078, 3.472], [5.763, 8.706, 13.906], [14.022, 2.075, 7.083], [3.794, 5.537, 13.301], [14.357, 10.237, 5.525], [0.577, 3.659, 0.262], [12.976, 5.877, 13.096], [1.086, 11.466, 10.18], [10.073, 7.594, 7.679], [2.435, 10.796, 13.622], [1.312, 4.629, 9.077], [13.606, 13.19, 13.96], [9.693, 9.588, 4.686], [4.829, 13.09, 7.942], [1.509, 2.769, 12.208], [4.863, 3.941, 10.458], [7.63, 12.197, 5.989], [9.725, 13.636, 13.763]], "Si": [[2.059, 5.858, 7.284], [12.195, 14.423, 3.373], [3.83, 14.133, 3.527], [5.233, 0.764, 8.236], [5.167, 12.718, 10.208], [12.483, 5.869, 0.767], [13.192, 0.236, 6.021], [2.529, 11.732, 2.592], [3.576, 3.442, 12.373], [2.901, 11.598, 11.545], [8.915, 5.573, 0.409], [4.538, 10.549, 14.522], [7.798, 7.359, 7.526], [3.365, 3.699, 8.755], [0.036, 9.513, 10.722]]}}, "run_times": ["melt and quench on a learned NEP in LAMMPS, and an anneal on PET-MAD-S 1.6, 6 runs (100 atoms): 1,005 to 1,084 s each on 4 vCPUs (AMD EPYC).", "r²SCAN+rVV10 relaxation in VASP, 6 runs (100 atoms): 519 to 5,241 s each on 16 vCPUs (AMD EPYC).", "r²SCAN response to a field in VASP, 4 runs (100 atoms): 1,180 to 2,744 s each on 16 vCPUs (AMD EPYC, Intel Xeon).", "r²SCAN+rVV10 force constants in VASP, 4 runs (100 atoms): 448 to 834 s each on 16 vCPUs (AMD EPYC).", "r²SCAN+rVV10 elastic constants in VASP, 6 runs (100 atoms): 854 to 1,396 s each on 16 vCPUs (AMD EPYC, Intel Xeon).", "HSE06 levels in VASP, 4 runs (100 atoms): 150 to 248 s each on 16 vCPUs (AMD EPYC, Intel Xeon).", "r²SCAN optical spectrum in VASP, 4 runs (100 atoms): 599 to 953 s each on 16 vCPUs (AMD EPYC)."]}